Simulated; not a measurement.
{"formula": "HfNbSnB", "space_group": "P-3m1", "property": "electric field gradients and quadrupole couplings", "method": {"name": "r²SCAN", "program": "dft", "known_error": "In our tests on 74 crystals, 83 quadrupole couplings of various elements lay typically 10% from the measured ones, and within 25% four times in five, though small ones can be far off."}, "notes": ["The gradients are for atoms at rest. Vzz is the tensor's principal value of largest size. A coupling is the size of eQVzz/h, for the isotope's tabulated quadrupole moment Q (Stone, IAEA, INDC(NDS)-0833, 2021). A site's number counts its element's sites in the structure's order.", "Spin–orbit coupling is left out, which can move the gradients at and beside Hf and Sn. In our tests it moved some heavy elements' by next to nothing, and Bi's in Bi₂Se₃ by over half.", "The remaining notes are on the crystal's structure and ground state.", "r²SCAN puts grey tin, the reference for Sn, about 0.1 eV per atom too far below white tin, the metal (against the real difference in Mehl et al., arXiv:2010.07168). So a metal's formation energy can be about 0.1 eV too high for each Sn atom, as our fit to measured intermetallics also finds, with a wide scatter. That changes its energy above the hull only where elemental Sn is a competing phase."], "caution": "Some of these results are doubtful; see the notes after them.", "values": {"sites": {"Hf": {"Vzz_1e21_V_per_m2": 13.3, "asymmetry": 0.0, "isotope": "177Hf", "quadrupole_coupling_size_MHz": 1082, "highest_NQR_line_MHz": 232}, "Nb": {"Vzz_1e21_V_per_m2": 0.71, "asymmetry": 0.0, "isotope": "93Nb", "quadrupole_coupling_size_MHz": 5.52, "highest_NQR_line_MHz": 0.92}, "Sn": {"Vzz_1e21_V_per_m2": -30.1, "asymmetry": 0.0}, "B1": {"Vzz_1e21_V_per_m2": 0.24, "asymmetry": 0.0, "Vzz_axis": "along c", "isotope": "11B", "quadrupole_coupling_size_MHz": 0.231, "highest_NQR_line_MHz": 0.116}, "B2": {"Vzz_1e21_V_per_m2": -0.04, "asymmetry": 0.0, "Vzz_axis": "along c", "isotope": "11B", "quadrupole_coupling_size_MHz": 0.043, "highest_NQR_line_MHz": 0.022}}}, "structure": {"cell": {"a": 3.361, "c": 14.295}, "sites": [["Hf", "2d", "1/3", "2/3", 0.089], ["Nb", "2d", "1/3", "2/3", 0.4163], ["Sn", "2d", "1/3", "2/3", 0.7428], ["B", "1a", 0, 0, 0], ["B", "1b", 0, 0, 0.5]], "relaxed_in": "r²SCAN", "starting_structure": "a calculated one from the Open Quantum Materials Database"}, "ground_state": {"method": "r²SCAN", "program": "dft", "energy_above_hull_meV_per_atom": 79, "magnetic_order": "none"}, "notes_on_the_results": {"notes": ["By Löwdin's projections, B1's p orbital along the axis of Vzz holds 0.96 electrons, and the two across it 0.93 each on average; B2's p orbital along the axis of Vzz holds 0.91 electrons, and the two across it 0.87 each on average. These counts move charge from anions to cations, so they compare only between sites with like neighbours, and to about 0.03 electron. In our tests an imbalance of under 0.2 electron followed the gradient poorly.", "At Hf, Nb and Sn, a coarser mesh of k-points may change the gradient by up to a quarter, or by 0.04 × 10²¹ V/m² where it is small."]}, "run_times": {"this_property": ["r²SCAN single point with electric field gradients, 2 runs (8 atoms): 13 s (1,805 k-points) and 17 s (3,042 k-points) on 16 vCPUs (AMD EPYC).", "r²SCAN single point (8 atoms, 900 k-points): 21 s on 4 vCPUs (AMD EPYC).", "Together these used 9.4 vCPU-minutes."]}}